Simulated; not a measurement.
{"formula": "Pt6Cu5P", "space_group": "C2/m", "property": "orbital make-up of the electronic states", "method": {"name": "r²SCAN, with Löwdin's projections of the states", "program": "our DFT code", "known_error": "In our tests on 61 crystals, our DFT code and VASP agreed within 0.05 eV on a centre and 1 point on a share nine times in ten, but another choice of orbitals often changes a share by 10 to 60% of itself, and typically moves a centre by 0.1 eV, or by 0.3 for an early metal's d and 0.7 for a metal's p."}, "notes": ["Our DFT code projects the states on free atoms' orbitals, made orthogonal by Löwdin's method, and our own script averages over energy, so counts and shares are approximate.", "A shell's centre is the mean energy of the middle 80% of its filled states, over all its element's atoms, and its marks are the means around their 10% and 90% points. Its count includes its share of the bonds, so a formally empty shell has one too.", "Energies are from the Fermi level, and states are counted down to −12 eV, or −17 for P 3p. A shell may have gaps between its marks, so its centre is a mean and needn't be a level. Weight in a distant band can pull a mark far out, and the centre too.", "Densities of states are of both spins, and are converged to about 5%, except beside narrow peaks and in dips. Those at the Fermi level are averaged over about 0.1 eV, so beside a steep edge they take in its tail.", "The rest of the states lies in shells that aren't named, such as most elements' outer s, or in no orbital, as between the atoms. Most metals' empty p shells aren't projected on, so their neighbours' counts and shares take in part of that weight.", "These states are calculated without spin–orbit coupling, which would split Pt 5d."], "structure": {"cell": {"a": 13.078, "b": 5.704, "c": 4.386, "beta": 100.07}, "sites": [["Pt", "4g", 0, 0.2595, 0], ["Pt", "8j", 0.1573, 0.2581, 0.6254], ["Cu", "2c", 0, 0, 0.5], ["Cu", "4i", 0.1685, 0, 0.1396], ["Cu", "4i", 0.3178, 0, 0.8597], ["P", "2d", 0, 0.5, 0.5]], "relaxed_in": "r²SCAN", "starting_structure": "a calculated one from the Alexandria database"}, "values": {"filled_shells": {"Pt 5d": {"electrons_per_atom": 9.1, "centre_eV": -3.45, "lower_mark_eV": -5.9, "upper_mark_eV": -0.9}, "Cu 3d": {"electrons_per_atom": 9.7, "centre_eV": -2.44, "lower_mark_eV": -4.4, "upper_mark_eV": -1.1}, "P 3p": {"electrons_per_atom": 3.4, "centre_eV": -6.25, "lower_mark_eV": -8.3, "upper_mark_eV": -1.8}}, "states_at_the_fermi_level_per_eV_per_atom": 0.36, "mean_states_per_eV_per_atom_in_ranges_from_the_fermi_level": {"−1.5 to 0 eV": 1.29, "−0.3 to 0 eV": 0.41, "0 to 0.3 eV": 0.3, "0 to 1.5 eV": 0.31}, "shares_at_the_fermi_level_percent": {"Pt 5d": 49, "Cu 3d": 21, "P 3p": 7, "the rest": 23}, "states_at_the_fermi_level_per_eV_per_atom_of_its_element": {"Pt 5d": 0.35, "Cu 3d": 0.19, "P 3p": 0.3}}, "ground_state": {"method": "r²SCAN", "program": "our DFT code", "energy_above_hull_meV_per_atom": 43, "magnetic_order": "none"}, "notes_on_the_results": {"notes": ["Within 1.5 eV of the Fermi level the density of states, per eV and atom and averaged over about 0.1 eV, is highest (2.23) at −1.40 eV. Within 1.5 eV of the Fermi level it is lowest (0.27) at +0.55 eV."]}, "run_times": {"this_property": ["Our DFT code, r²SCAN single point with density of states (12 atoms, 392 k-points, 2,535-point k-mesh for the density of states): 62 s on 16 vCPUs (AMD EPYC)."]}}